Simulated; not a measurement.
{"material": "amorphous Sb₃₅As₂₉S₃₆", "family": "infrared chalcogenide glasses", "design": {"base": "S", "second": "As", "second_percent": 29, "third": "Sb", "third_percent": 35, "fourth": null, "fourth_percent": 0}, "nominal_atomic_percent": {"As": 29.0, "S": 36.0, "Sb": 35.0}, "method": "One cell of this glass, which learned potentials quenched from the melt and DFT then relaxed. One cell's values scatter about the glass's. The melts were cooled under a load, which was chosen to bring six trial glasses near their measured densities. So fast a quench leaves more disorder than a real glass has, and the composition may really crystallise or unmix. VASP then calculated the cells in r²SCAN+rVV10 at one k-point, without spin. A learned potential proposes how the ions follow a strain or a field, and directions in which it slides are pinned. That can leave one cell's modulus a fifth too high. The moduli are Voigt's averages, an upper bound. Neighbours are counted within 0.4 Å of the sum of their covalent radii but not across four-membered rings, and their means are over the atoms. The mean bond length averages each kind of bond's median. The formation energy is from the elements' crystals and molecules, with no correction. The electrons' responses are plain r²SCAN's. The spectrum is of independent electrons on a finer mesh, with the empty bands raised by HSE06's shift. Tauc's line is fitted where α is 100,000 to 400,000 per cm. The index is at 1550 nm, from that spectrum alone. The index leaves out the defects' absorption, below the Tauc gap or under 0.25 eV in r²SCAN. A nearly gapless cell's index can be a fifth from the others'.", "check_against_measurements": {"summary": "Against measurements on chalcogenide films and glasses, this method's mean error, and its root-mean-square error in a change, were: density 3% low and 4% (32 cases, and 1 with no value); Young's modulus 14% low and 20% (32 cases); index 7% high and 11% (18 cases); dielectric constant κ 4% high and 24% (8 cases, and 2 with no value); Tauc gap 22% low and 29% (27 cases). Over amorphous materials of all sorts, they were 1% high and 2% for 50 bond lengths, and 1% high and 13% for 53 coordination numbers. Between like materials the Tauc gap did no better than predicting no change. There were too few cases to judge dielectric constant κ. No formation energy or thermal conductivity was compared.", "properties": {"density": {"bar": "met", "least_change_taken_as_resolved": "10%"}, "Young's modulus": {"bar": "missed, with an error in a change of 20%, against a bar of 13% and 44% for predicting no change", "least_change_taken_as_resolved": "22%"}, "refractive index": {"bar": "missed, with an error in a change of 11%, against a bar of 3.5% and 22% for predicting no change", "least_change_taken_as_resolved": "13%"}, "mean bond length": {"bar": "missed, with an error in a change of 2.7% among films, against a bar of 2% and 22% for predicting no change", "least_change_taken_as_resolved": "4%"}, "mean coordination number": {"bar": "missed, with an error in a change of 13% (15% among films), against a bar of 10% and 69% for predicting no change", "least_change_taken_as_resolved": "17%"}}, "failed": {"Tauc gap, between like materials": "an error in a change of 29%, against a bar of 9% and 24% for predicting no change"}}, "atoms_in_the_cell": {"As": 29, "S": 36, "Sb": 35}, "density_g_per_cm3": 4.528, "youngs_modulus_gpa": 21.774, "mean_coordination": 2.64, "mean_bond_length_angstrom": 2.546, "formation_energy_ev_per_atom": -0.053, "refractive_index": 3.467, "tauc_gap_ev": 1.159, "bulk_modulus_gpa": 17.408, "shear_modulus_gpa": 8.43, "hse06_gap_between_levels_at_gamma_ev": 0.268, "failures": ["It gave no response to a field. Its gap in r²SCAN is under 0.25 eV, which is too narrow for a finite field."], "structure_from_the_learned_potential": {"cubic_cell_side_angstrom": 14.05, "positions_angstrom": {"As": [[3.003, 7.073, 1.889], [9.585, 14.006, 4.538], [2.315, 9.613, 9.235], [10.11, 12.064, 3.06], [0.622, 5.801, 11.087], [6.61, 7.137, 2.432], [12.009, 0.335, 5.022], [2.268, 9.385, 1.47], [10.042, 10.561, 5.055], [13.38, 4.737, 9.249], [6.028, 8.66, 0.529], [11.687, 12.992, 7.068], [4.567, 7.255, 3.757], [2.232, 8.899, 6.695], [4.516, 10.344, 1.571], [5.72, 4.89, 10.946], [11.001, 8.318, 10.959], [0.157, 7.608, 6.687], [0.364, 2.082, 11.851], [2.838, 9.583, 12.034], [2.074, 3.818, 11.395], [12.413, 11.022, 5.772], [12.405, 3.135, 10.863], [1.78, 9.706, 3.935], [10.947, 7.93, 8.549], [12.749, 9.39, 7.61], [13.394, 8.858, 11.123], [8.819, 9.035, 7.783], [9.316, 12.492, 6.482]], "S": [[13.705, 12.492, 2.238], [10.136, 7.0, 5.509], [9.8, 3.524, 4.617], [10.256, 8.503, 2.625], [6.972, 4.91, 5.54], [12.435, 13.565, 12.819], [9.28, 4.142, 10.607], [11.088, 11.695, 9.822], [7.29, 9.808, 4.109], [3.719, 1.995, 0.16], [11.649, 5.407, 2.214], [8.278, 5.842, 13.738], [0.816, 1.992, 3.191], [7.638, 7.133, 8.079], [3.349, 7.421, 12.29], [2.095, 13.462, 9.542], [11.172, 10.513, 13.923], [7.164, 3.215, 1.685], [7.798, 10.011, 0.4], [3.617, 12.131, 6.585], [12.926, 4.089, 5.169], [2.801, 6.101, 8.944], [2.996, 13.194, 2.88], [0.174, 1.467, 7.393], [4.897, 1.417, 7.238], [2.634, 12.706, 13.125], [6.233, 13.471, 4.376], [4.965, 10.322, 11.874], [5.444, 13.923, 11.33], [8.446, 1.874, 7.236], [10.467, 2.607, 13.807], [8.785, 13.414, 13.546], [4.323, 3.32, 3.553], [7.862, 10.044, 9.53], [13.415, 8.025, 0.599], [5.996, 4.426, 8.739]], "Sb": [[13.977, 10.9, 9.506], [5.085, 12.37, 13.276], [0.899, 5.898, 3.071], [5.863, 13.191, 6.692], [3.84, 6.653, 6.713], [1.055, 12.294, 4.258], [11.838, 3.161, 3.142], [3.055, 0.526, 11.501], [1.435, 3.365, 8.359], [4.766, 9.89, 4.213], [5.288, 1.649, 2.077], [7.519, 2.556, 4.966], [13.568, 10.196, 13.455], [2.549, 4.182, 0.018], [10.91, 8.077, 0.339], [7.496, 11.582, 2.453], [8.407, 2.714, 12.425], [6.087, 5.189, 0.63], [8.739, 0.127, 11.186], [9.508, 10.568, 11.324], [3.846, 11.81, 9.023], [10.82, 0.282, 0.475], [12.028, 2.41, 6.754], [4.596, 7.206, 10.182], [6.613, 2.06, 8.853], [12.556, 5.15, 12.635], [13.891, 3.168, 0.2], [8.077, 6.212, 11.258], [9.502, 6.205, 3.277], [13.579, 8.221, 4.088], [1.757, 4.818, 5.722], [8.966, 5.34, 6.929], [11.569, 0.002, 10.573], [1.278, 0.197, 1.471], [2.601, 2.117, 4.864]]}}, "structure_relaxed_by_dft": {"cubic_cell_side_angstrom": 14.066, "positions_angstrom": {"As": [[3.076, 7.163, 1.81], [9.618, 14.008, 4.503], [2.344, 9.551, 9.124], [10.193, 12.05, 3.049], [0.582, 5.829, 11.288], [6.693, 7.197, 2.402], [12.04, 0.32, 5.022], [2.318, 9.475, 1.475], [10.069, 10.568, 5.048], [13.484, 4.803, 9.323], [5.972, 8.737, 0.562], [11.74, 12.967, 7.049], [4.647, 7.208, 3.754], [2.364, 8.816, 6.653], [4.57, 10.446, 1.717], [5.682, 4.968, 10.865], [11.083, 8.363, 10.923], [0.228, 7.54, 6.652], [0.342, 2.086, 11.866], [2.845, 9.591, 12.07], [2.039, 3.871, 11.651], [12.449, 11.009, 5.705], [12.415, 3.153, 10.809], [1.824, 9.808, 3.873], [10.993, 7.936, 8.546], [12.814, 9.353, 7.528], [13.457, 8.909, 11.096], [8.86, 9.07, 7.799], [9.334, 12.509, 6.476]], "S": [[13.765, 12.547, 2.147], [10.265, 6.988, 5.56], [9.87, 3.578, 4.702], [10.407, 8.513, 2.641], [7.02, 4.937, 5.477], [12.357, 13.627, 12.85], [9.181, 4.061, 10.547], [11.12, 11.727, 9.855], [7.316, 9.847, 4.131], [3.637, 1.96, 0.242], [11.747, 5.357, 2.254], [8.22, 5.824, 13.667], [0.796, 2.031, 3.182], [7.617, 7.195, 7.992], [3.419, 7.442, 12.28], [2.06, 13.308, 9.711], [11.175, 10.553, 13.906], [7.106, 3.214, 1.685], [7.836, 9.992, 0.438], [3.534, 12.256, 6.603], [12.986, 4.103, 5.263], [2.625, 6.041, 8.949], [3.026, 13.335, 2.858], [0.245, 1.459, 7.454], [4.818, 1.506, 7.232], [2.621, 12.725, 13.246], [6.224, 13.548, 4.37], [4.927, 10.391, 11.944], [5.431, 13.926, 11.398], [8.418, 1.872, 7.2], [10.338, 2.633, 13.767], [8.729, 13.39, 13.463], [4.356, 3.177, 3.627], [7.882, 9.944, 9.618], [13.476, 8.08, 0.533], [5.957, 4.491, 8.667]], "Sb": [[14.017, 10.873, 9.359], [5.072, 12.423, 13.426], [1.074, 5.891, 2.959], [5.797, 13.305, 6.683], [3.859, 6.511, 6.789], [1.04, 12.393, 4.193], [11.894, 3.117, 3.252], [3.051, 0.513, 11.583], [1.534, 3.397, 8.457], [4.8, 9.807, 4.388], [5.28, 1.533, 2.073], [7.576, 2.582, 4.902], [13.584, 10.272, 13.448], [2.292, 4.137, 0.31], [10.962, 8.108, 0.339], [7.562, 11.587, 2.434], [8.259, 2.708, 12.392], [6.051, 5.217, 0.66], [8.687, 0.153, 11.132], [9.534, 10.586, 11.354], [3.856, 11.786, 9.003], [10.697, 0.319, 0.444], [12.119, 2.355, 6.823], [4.468, 7.23, 10.071], [6.584, 2.11, 8.807], [12.418, 5.096, 12.658], [13.679, 3.041, 0.195], [8.08, 6.202, 11.193], [9.617, 6.204, 3.327], [13.731, 8.198, 4.066], [1.751, 4.717, 5.757], [8.976, 5.362, 6.927], [11.538, 0.038, 10.574], [1.315, 0.28, 1.379], [2.576, 2.002, 4.894]]}}, "run_times": ["melt and quench on a learned NEP in LAMMPS, and an anneal on PET-MAD-S 1.6, 6 runs (100 atoms): 898 to 1,135 s each on 4 vCPUs (AMD EPYC).", "r²SCAN+rVV10 relaxation in VASP, 6 runs (100 atoms): 338 to 1,212 s each on 16 vCPUs (AMD EPYC, Intel Xeon).", "r²SCAN response to a field in VASP, 3 runs (100 atoms): 1,025 to 2,608 s each on 16 vCPUs (Intel Xeon).", "r²SCAN+rVV10 force constants in VASP, 2 runs (100 atoms): 380 to 629 s each on 16 vCPUs (AMD EPYC, Intel Xeon).", "r²SCAN+rVV10 elastic constants in VASP, 6 runs (100 atoms): 664 to 1,298 s each on 16 vCPUs (AMD EPYC).", "HSE06 levels in VASP, 4 runs (100 atoms): 133 to 241 s each on 16 vCPUs (AMD EPYC, Intel Xeon).", "r²SCAN optical spectrum in VASP, 4 runs (100 atoms): 347 to 428 s each on 16 vCPUs (AMD EPYC, Intel Xeon).", "r²SCAN response to a field in VASP, with no result: 99 s on 16 vCPUs (AMD EPYC)."]}